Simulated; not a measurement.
{"formula": "Sr3In4Sn4", "space_group": "Immm", "property": "optical response and colour of a metal", "method": {"name": "r²SCAN", "program": "dft", "known_error": "In our tests on 21 metals, its reflectance near 633 nm missed the measured one by 4 percentage points in the median, but by 19 to 28 in copper, TiN and AuAl₂, and in an earlier test by 38 in VN."}, "notes": ["The spectrum is that of independent particles, without local fields or spin–orbit coupling. The free electrons' damping isn't calculated, but taken as 0.1 eV. The transitions between bands are smeared by 0.1 eV, and their lifetimes, which would smooth peaks and dips, are left out.", "A reflectance is a flat surface's at normal incidence, and the colour is that of its mirror reflection in daylight. They and ε are means over polarisations. The film is free-standing and has that mean ε, and the sunlight is AM1.5G. The sphere is far smaller than the wavelength, and a value for a range is a mean over photon energy. The dip is the lowest clear local minimum from 390 to 750 nm, and its place is only rough.", "The lowest plasmon is taken as the first energy at which ε₁ rises through zero with an ε₂ under 2, or under 5 if that zero is sharp. The strongest peak of energy loss can lie far higher. Over 8 eV ε₁ often grazes zero, so the plasmon can be many eV wide, and another zero could have counted. Its energy hasn't been tested against measurement.", "The remaining notes are on the crystal's structure and ground state.", "r²SCAN puts grey tin, the reference for Sn, about 0.1 eV per atom too far below white tin, the metal (against the real difference in Mehl et al., arXiv:2010.07168). So a metal's formation energy can be about 0.1 eV too high for each Sn atom, as our fit to measured intermetallics also finds, with a wide scatter. That changes its energy above the hull only where elemental Sn is a competing phase."], "values": {"unscreened_plasma_energy_of_free_electrons_eV": 3.91, "least_unscreened_plasma_energy_over_polarisations_eV": 2.79, "polarisation_of_plasmon_and_onset": "along b", "lowest_plasmon_eV": 11.24, "interband_onset_eV": null, "reflectance_percent": {"450 nm": 60, "550 nm": 58, "633 nm": 60, "650 nm": 61}, "permittivity_at_633_nm": {"ε1": -5.3, "ε2": 23}, "dip_in_reflectance": {"wavelength_nm": 520, "reflectance_percent": 57}, "interband_ε2": {"0.5 eV": 56, "0.75 eV": 40, "1 eV": 37, "1.25 eV": 37, "1.5 eV": 30, "2 eV": 22, "3 eV": 16, "5 eV": 3.7}, "plasmonic_quality_−ε1/ε2_at_633_nm": 0.23, "colour_CIELAB": {"L*": 81, "a*": 3, "b*": -1, "C*": 3}, "sunlight_absorbed_by_an_opaque_piece_percent": 37, "daylight_through_a_10_nm_film_percent": 21, "width_of_hyperbolic_range_eV": 0.0, "absorption_of_a_small_sphere_in_water_um2_per_um3": {"400 to 700 nm": 13, "700 to 1350 nm": 4.5}, "mean_interband_ε2_from_800_to_2500_nm": 39}, "structure": {"cell": {"a": 5.13, "b": 8.057, "c": 16.453}, "sites": [["Sr", "2a", 0, 0, 0], ["Sr", "4j", 0.5, 0, 0.377], ["In", "8l", 0, 0.299, 0.3276], ["Sn", "4h", 0, 0.185, 0.5], ["Sn", "4i", 0, 0, 0.2127]], "relaxed_in": "r²SCAN", "starting_structure": "a calculated one from the Alexandria database"}, "ground_state": {"method": "r²SCAN", "program": "dft", "energy_above_hull_meV_per_atom": 60, "magnetic_order": "none"}, "notes_on_the_results": {"notes": ["The free electrons' plasma energy is 3.91 eV (4.1 along a, 4.6 along b and 2.8 along c). The plasmon is given for light polarised along b, where the crystal conducts best. That polarisation's ε₁ first rises through zero at 0.83 eV, but with an ε₂ of 39 that is too damped to count as a plasmon. The lowest zero that is sharp, or has little loss, is the plasmon at 11.24 eV.", "For light polarised along b, the ε₂ of the transitions between bands is already over 1 at 0.3 eV, the lowest energy that is looked at, so no onset is given. A clear window, in which it stays under 1 just above the plasmon, is looked for only where the plasmon lies under 5 eV.", "At 633 nm, depending on the polarisation, it reflects 58% along a, 66% along b and 58% along c, a contrast of 8 points.", "The absorption of a small sphere of it in water has no strong, clear peak between 0.5 and 5 eV, but rises to 137 μm² per μm³ by 5 eV. The sphere's plasmon needs ε₁ near −3.5 and a small ε₂.", "From 0.84 eV to 1.51 eV, ε₁ is negative for one polarisation and positive for another, and that is the widest of several such stretches. But to count as hyperbolic it has to be larger in size than ε₂ in both, and no such range is 0.05 eV wide. Within that stretch it comes nearest at 1.28 eV, where ε is −11 + 39i along a, −3.1 + 42i along b and 7.5 + 30i along c."]}, "run_times": {"this_property": ["r²SCAN single point with independent-particle optics (11 atoms, 192 k-points, 96-point k-mesh for the optics, 177 bands, k·p interpolation between the k-points): 1.9 min on 4 vCPUs (AMD EPYC)."]}}